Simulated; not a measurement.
{"formula": "Mn2Nb2O7", "space_group": "C2/m", "property": "surface energy and band edges", "of": {"face": "(1 1 0)", "termination": "O, with O at 0.20 Å and Mn at 0.66 Å beneath it as cut"}, "method": {"name": "r²SCAN+U (U = 1.7 eV on Mn) on a slab", "program": "dft"}, "notes": ["The cut breaks 13.5 Mn–O (2.24 to 2.31 Å) and 6.7 Nb–O (2.27 Å) bonds per nm², for the two new faces together.", "With a U, the d or f electrons at a face may have several states, and no other was sought.", "The slab is bare and stoichiometric. A learned potential (PET-OMat) chose its cut and starting positions, from which r²SCAN+U relaxed it.", "The remaining notes are on the crystal's structure and ground state.", "In our tests on oxides of divalent Mn or Ni, the gap in r²SCAN with a U was mostly too narrow, by up to 1.8 eV.", "r²SCAN+U can choose the wrong magnetic order, or give one to a crystal that really has none."], "caution": "Some of these results are doubtful; see the notes after them.", "values": {"surface_energy_J_per_m2": null, "ionisation_energy_eV": null, "electron_affinity_eV": null}, "structure": {"cell": {"a": 6.684, "b": 8.946, "c": 5.345, "beta": 101.48}, "sites": [["Mn", "4g", 0, 0.3112, 0], ["Nb", "4i", 0.2536, 0, 0.3937], ["O", "2c", 0, 0, 0.5], ["O", "4i", 0.4368, 0, 0.7204], ["O", "8j", 0.2272, 0.1722, 0.2035]], "relaxed_in": "r²SCAN+U (U = 1.7 eV on Mn)", "starting_structure": "a calculated one from the Alexandria database", "slab": {"atoms": 44, "thickness_A": 10.6, "surface_cell": {"a": 5.58, "b": 10.69, "gamma": 83.2}}}, "ground_state": {"method": "r²SCAN+U", "program": "dft", "energy_above_hull_meV_per_atom": 46, "magnetic_order": "antiferromagnetic"}, "notes_on_the_results": {"notes": ["More than 3.5 Å below the face, neighbouring atoms move 1.6 Å against each other as the slab relaxes, so it may no longer be a piece of this crystal. So its figures are unreliable, and none is given as a value."], "on_the_method": {"known_error": "None applies, since it gives no value."}}, "run_times": {"this_property": ["The learned potential PET-OMat, first guess at the structure, which DFT may not use (22 atoms): 9 s on 4 vCPUs (AMD EPYC).", "The learned potential PET-OMat, screening and relaxations of candidate slabs, 4 runs: from 2.7 min (at most 96 atoms, 1 face) to 11 min (at most 96 atoms, 10 faces) on 16 vCPUs, summing to 22 min.", "r²SCAN+U relaxation in a fixed cell, 5 runs (6 k-points, spin-polarised, cell with vacuum): from 32 s (66 atoms, 5 steps) to 2.7 min (110 atoms, 8 steps) on 16 vCPUs (AMD EPYC), summing to 7.1 min.", "r²SCAN+U single point, 9 runs (spin-polarised): from 10 s (22 atoms, 40 k-points) to 91 s (110 atoms, 6 k-points, cell with vacuum) on 16 vCPUs, summing to 5.6 min.", "r²SCAN+U single point (22 atoms, 36 k-points, spin-polarised): 18 s on 4 vCPUs (Intel Xeon).", "r²SCAN+U single point with band energies, 2 runs (110 atoms, 6 k-points, bands at 17 k-points, spin-polarised, cell with vacuum): 2.1 to 4.0 min each on 16 vCPUs (AMD EPYC).", "r²SCAN+U single point with band energies (22 atoms, 30 k-points, bands at 1 k-point, spin-polarised): 19 s on 4 vCPUs (Intel Xeon).", "HSE06 single point with band energies (22 atoms, 30 k-points, bands at 5 k-points, spin-polarised): 69 s on 16 vCPUs (AMD EPYC).", "HSE06 single point, 2 runs (66 atoms, spin-polarised, cell with vacuum): 1.9 min (2 k-points) and 2.6 min (4 k-points) on 16 vCPUs (AMD EPYC).", "Together these used 13 vCPU-hours.", "These runs were for 3 cuts of its faces together."]}}